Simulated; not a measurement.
{"formula": "BaPdIn", "space_group": "Pbcm", "property": "plasma frequency and Fermi velocity", "method": {"name": "r²SCAN", "program": "The DFT code and BoltzTraP2 26.3.1", "known_error": "In our tests on 28 metals, its plasma frequencies missed the measured ones by 13% in the median and were mostly too high, most of all in the magnets Fe and FeSn, at 1.7 and 2.6 times the measured."}, "notes": ["BoltzTraP2 interpolated the bands from 720 irreducible k-points. The sums over the Fermi surface are at 300 K, without spin–orbit coupling. The plasma frequency is Drude's, unscreened. All electrons are taken to have one mean free path λ, which isn't calculated. Correlations that make electrons heavier are left out."], "caution": "The crystal's structure or ground state is in some doubt; see the notes after the results.", "structure": {"cell": {"a": 6.284, "b": 8.246, "c": 6.458}, "sites": [["Ba", "4d", 0.1414, 0.0866, 0.25], ["Pd", "4d", 0.368, 0.4718, 0.25], ["In", "4c", 0.5995, 0.25, 0]], "relaxed_in": "r²SCAN", "starting_structure": "a calculated one, made by putting other elements into a structure from the Materials Project or the Crystallography Open Database and relaxing it with the learned potential PET-OMat"}, "values": {"plasma_frequency_eV": 2.72, "rms_fermi_velocity_1e5_m_per_s": 3.86, "resistivity_times_mean_free_path_1e-16_ohm_m2": 29.5, "lowest_plasma_frequency_eV": 1.23, "highest_plasma_frequency_eV": 3.31, "resistivity_times_mean_free_path_along_best_axis_1e-16_ohm_m2": 19.5, "resistivity_times_mean_free_path_along_worst_axis_1e-16_ohm_m2": 94.8}, "ground_state": {"method": "r²SCAN", "program": "dft", "energy_above_hull_meV_per_atom": 37, "magnetic_order": "none"}, "notes_on_the_results": {"notes": ["The plasma frequency is 3.31 eV along b, 3.14 along c and 1.23 along a, with a root mean square of 2.72. On their own k-mesh, these sums have 0.53 states per eV and atom at the Fermi level.", "The resistivity times λ is 19.5 × 10⁻¹⁶ Ω m² along b, 25.1 along c and 94.8 along a, with a harmonic mean of 29.5.", "The remaining notes are on the crystal's structure and ground state.", "The crystal lies 37 meV per atom above another structure of this formula, one from Alexandria in space group C2/m."]}, "run_times": {"this_property": ["r²SCAN single point with band energies, 7 runs (12 atoms, 144 k-points): from 6 s (bands at 45 k-points) to 43 s (bands at 320 k-points) on 16 vCPUs, summing to 3.0 min.", "BoltzTraP2, band interpolation and Boltzmann transport, 4 runs (12 atoms, 8 bands): from 3 s (45 irreducible k-points) to 7 s (720 irreducible k-points) on 4 vCPUs, summing to 21 s.", "Together these used 50 vCPU-minutes."]}}